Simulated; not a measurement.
{"film": "amorphous InGaZnO₄ of low density (5.24 g/cm³)", "defect": "one H in an oxygen vacancy", "series": "Single H atoms in oxygen vacancies in amorphous InGaZnO₄ of low density (5.24 g/cm³), from site to site", "method": "Plane-wave PAW DFT in our DFT code, at the one k-point (¼, ¼, ¼) and at the film's own fixed lattice. r²SCAN found the structures, with the middle of a smooth cutoff at 330 eV in the searches and then at 540 eV. HSE06, DD-PBE0 and HISS are single points at those structures, at 510 eV. DD-PBE0 has 1/ε∞ = 0.307 of exact exchange, by the film's calculated ε∞, and HISS is a double range-separated hybrid. An even number of electrons was relaxed without spin, and then tested for a lower magnetic state in r²SCAN, but in the hybrids only at saddles with a narrow gap. \"HSE06, relaxed\" is no single point, but has each structure converged again in HSE06. At each charge DFT relaxed starting structures about the site, and for a full shell that stayed there a learned potential proposed more. The lowest form at the site was taken, which needn't be the lowest in the cell. Where hops were searched, it then settled, step by step, into any lower minimum that it reaches with its electrons kept, either over less than 0.2 eV or, if that minimum is no hop away, by a way no higher than its lowest hop. Values are for the settled form unless they say otherwise. Only forms with the H on metal were searched, and a hydroxyl beside trapped electrons may lie lower. Further electrons count as the defect's if a metal within 4.2 Å of the H has a good share of them, so their trap may be a new bond beside it. Some starts at −1 moved metals or an O by 1 to 3 Å to make room for one, and how fast such a form arises is unknown. The learned potential followed up only the first round of those starts, and only where that gave a new or lower form. A formation energy has the Fermi level at the conduction edge, counts O from ½O₂ and H from ½H₂ at rest, and has Kumagai and Oba's correction for a charge's images. A level (q/q′) is the Fermi level at which those charges tie. Levels are counted from the same method's conduction edge in the perfect cell, with its atoms at rest, so a negative one is in the gap and a positive one in the band. That edge is at Γ, from a 2×2×2 mesh. Electrons that spread over more than a quarter of the atoms are the band's, and give no value. Atoms' shares and charges, lengths and harmonic wavenumbers are r²SCAN's. A free energy adds the ideal gas and three modes for each atom that comes or goes, and no other change in the film's vibrations or edges. To see whether the glass itself had relaxed, each full shell's form was undone, with any missing O put back in the best of up to 25 holes. A form one hop away wasn't, and may include such a gain. It's the end of one of the lowest few hops, and others may end lower. In, Ga and Zn count as bonded to O within 2.65, 2.35 and 2.5 Å, and to H within 2.45, 2.2 and 2.25. A bond to O is broken or made if it passes that by 0.15 Å on both sides. Coordinates are in Å from the O, the vacant site, the H or the middle of two H.", "film's_making": "The film is modelled by 8 cubic, periodic and stoichiometric cells of 168 atoms, with no surface and no hydrogen of their own. A learned potential cooled each from a melt, at 10 K/ps from 1,900 to 700 K, in a swollen box that it then released, which left it less dense, with wider voids. r²SCAN relaxed the cells to zero pressure, though a cube keeps a shear stress of about 1 GPa, and aged them: it put a vacancy (neutral, and +2) or a proton at each O, or a hydride beside each metal atom, relaxed, undid that and relaxed again, and kept any form that was over 0.04 eV lower with no O–O or metal–metal bond. A wider search can still find lower ones. A sputtered or ALD film isn't made so, and its structure may differ.", "known_errors": "At 34 sites r²SCAN's search was repeated with twice the effort and another seed. Of their 60 forms, 49 kept their energy within 0.05 eV. Seven came out lower, by up to 0.4 eV (about 30% of r²SCAN's gap), and four higher, by up to 0.75. Forms in five compositions were relaxed again in cells eight times as large, in r²SCAN at the lower cutoff and with no new search. Some bare vacancies then gave their electrons to the band, and fell by 0.4 to 1.5 eV (30% of r²SCAN's gap or more), so the small cell can hold forms that a film wouldn't. They were all three neutral ones whose filled level lay within 0.3 eV of the conduction edge, three of 13 from there to 0.7, and seven of nine at +1 within 0.6, but none of 13 deeper forms. With electrons kept at the defect, 39 levels moved by 0.05 eV (root mean square; 4% of that gap), and 81 formation energies by 0.06, but 20 others, in which more than five atoms move over 0.5 Å, by 0.18 (15%). At the same structures, 16 r²SCAN levels differed in VASP by 0.04 eV, and 40 formation energies by 0.07 (root mean squares; 3 and 5% of the gap). From each method's conduction edge, 29 levels lay on average 0.57 eV higher in r²SCAN than in the RPA with G₀W₀'s edge, and 0.40 higher in HSE06 (19 and 14% of G₀W₀'s gap). DD-PBE0's and HISS's differed from the RPA's by 2 and 5% of it (root mean squares), though their gaps are 17% wider. Those tests were made before starts that rearrange the film were added at −1. With about twice the starts, that form's energy then stayed within 0.05 eV at 11 of 16 sites, fell at two, by up to 0.7 eV (about half of r²SCAN's gap), and rose at three, by up to 0.5. In cells eight times as large, 20 forms with two electrons trapped beside one H were relaxed again too. Five of the nine whose filled level lay over r²SCAN's conduction edge or within 0.3 eV of it gave them to the band, but none of 11 deeper ones. With their electrons kept, their levels moved by 0.05 eV (root mean square; 3% of r²SCAN's gap). ", "lab_check": "We found no measured thermodynamic level or formation energy of this defect in an amorphous film, so those and their trends with composition are unchecked. In crystalline ZnO, r²SCAN makes H on an O site a shallow donor, as is observed. Five of hydrogen's harmonic wavenumbers in crystalline ZnO and In₂O₃ were 5.3% from measured ones in r²SCAN (root mean square, with the stretches' anharmonicity taken out), which just misses our bar of 5%. This defect's two were 8% low and 5% high. HSE06's gap of amorphous InGaZnO₄ is 21% under measured ones, and DD-PBE0's and HISS's are 8 to 9% over.", "cell": {"atoms": "In24 Ga24 Zn24 O96", "side_Å": 13.47, "film's_density_g/cm³": 5.24}, "site": "cell 3, site 156 (Ga2Zn), an O that was chosen at random, apart from its cell's others", "that_O_in_the_perfect_film": {"its_metals_(and_how_many_O_each_has)": "Ga at 1.80 Å (4 O), Ga at 1.87 Å (4 O), Zn at 1.95 Å (4 O)", "Bader_charge_e": -1.32, "electron's_potential_energy_over_the_mean_at_O_eV": -0.22, "atoms_within_3.5_Å_xyz": "O 0.00 0.00 0.00; Ga 0.92 -1.16 -1.02; Ga -1.78 0.51 0.20; Zn 0.56 0.54 1.78; O -1.39 1.00 1.97; O 2.36 1.21 1.21; O -2.79 -0.96 -0.19; O -2.13 1.92 -0.88; O 0.58 -2.95 -0.63; O 2.73 -0.76 -1.26; O 0.66 -1.44 -2.81"}, "cell's_gap_eV": {"r²SCAN": 1.25, "HSE06": 2.36, "DD-PBE0": 3.6, "HISS": 3.22, "HSE06, relaxed": 2.39}, "calculated_static_permittivity_in_the_correction": 10.0, "charges": [{"charge": "+1", "starting_structures": "26", "hydrogen_is": "H on metal", "hydrogen": [{"nearest_O_Å": 2.66, "its_metals": "Ga at 1.63 Å (3 O), Zn at 1.73 Å (3 O)", "Bader_charge_e": -0.44}], "from_the_chosen_site_Å": 0.5, "film's_change": {"furthest_move": "Zn by 1.56 Å", "move_over_0.5_Å": "2 Zn, 2 O and 1 Ga", "bonds_broken": "2 In–O and 3 Zn–O", "bonds_made": "1 Ga–O and 3 Zn–O"}, "atoms_within_3.5_Å_xyz": "H 0.00 0.00 0.00; Ga 0.66 -0.61 -1.36; Zn 0.15 0.82 1.52; O 1.94 1.55 0.95; O 0.37 -2.46 -1.11; O -1.80 1.36 1.63; O -0.27 -0.01 -2.80; O 2.48 -0.23 -1.63; O 0.17 -2.21 2.09; Ga -2.84 1.21 0.08; O -3.02 -0.54 -0.52; O -2.12 2.20 -1.31; Ga 0.65 -3.23 0.57; O 0.97 0.45 3.25", "H's_wavenumbers_cm⁻¹": [1815, 777, 553], "formation_energy_eV": {"r²SCAN": 2.86, "HSE06": 3.01, "DD-PBE0": 3.68, "HISS": 3.83}, "of_which_the_images'_correction_in_r²SCAN_eV": 0.14, "to_add_for_a_free_energy_eV": {"for its O, against 0.2 bar of O₂": {"100 °C": -0.39}, "for its H, against 0.05 bar of H₂": {"100 °C": 0.31}, "note": "Those two gases can't be in equilibrium together. In H₂, water sets a far lower potential for O, which wasn't calculated."}}, {"charge": "0", "starting_structures": "11, of which 6 gave electrons to the conduction band and 2 trapped their charge elsewhere in the film", "hydrogen_is": "H on metal", "hydrogen": [{"nearest_O_Å": 2.922, "its_metals": "Ga at 1.53 Å (3 O)", "Bader_charge_e": -0.35}], "trapped_electrons": {"of_the_highest_filled_level": "Zn with 3 O has 22% (and gains 0.31 e), In with 4 O has 19% (and gains 0.33 e)", "closest_of_those_metals": "Zn–In at 2.98 Å, against 3.51 in the perfect film"}, "from_the_chosen_site_Å": 0.18, "film's_change": {"furthest_move": "O by 1.78 Å", "move_over_0.5_Å": "1 O, 1 Ga and 1 Zn", "bonds_broken": "1 Zn–O", "bonds_made": "1 Ga–O and 1 Zn–O"}, "trapped_electrons'_Kohn–Sham_level_eV": {"r²SCAN": -0.67, "HSE06": -1.29, "DD-PBE0": -2.4, "HISS": -1.85, "HSE06, relaxed": -1.34}, "formation_energy_eV": {"r²SCAN": 4.15, "HSE06": 4.09, "DD-PBE0": 4.15, "HISS": 4.4, "HSE06, relaxed": 4.07}}, {"charge": "−1", "starting_structures": "98, of which 27 gave electrons to the conduction band, 18 trapped their charge elsewhere in the film and 7 went to another place or bonding", "hydrogen_is": "H on metal", "hydrogen": [{"nearest_O_Å": 2.918, "its_metals": "Ga at 1.53 Å (3 O)", "Bader_charge_e": -0.35}], "trapped_electrons": {"of_the_highest_filled_level": "In with 3 O has 21% (and gains 0.70 e), Zn with 3 O has 19% (and gains 0.43 e)", "closest_of_those_metals": "In–Zn at 2.68 Å, against 3.51 in the perfect film"}, "from_the_chosen_site_Å": 0.2, "film's_change": {"furthest_move": "O by 2.31 Å", "move_over_0.5_Å": "1 O, 1 Ga and 1 Zn", "bonds_broken": "1 Zn–O", "bonds_made": "1 Ga–O and 2 Zn–O"}, "atoms_within_3.5_Å_xyz": "H 0.00 0.00 0.00; Ga 0.81 -1.01 -0.82; O 2.12 1.33 1.50; O 0.54 -2.85 -0.46; O 2.65 -0.65 -1.08; O -2.89 -0.80 -0.03; O 0.65 -1.38 -2.63; Zn 0.46 1.41 2.75; O -2.39 2.10 -0.57; Ga -3.28 0.93 0.55", "H's_wavenumbers_cm⁻¹": [2013, 595, 508], "trapped_electrons'_Kohn–Sham_level_eV": {"r²SCAN": -0.74, "HSE06": -1.42, "DD-PBE0": -2.51, "HISS": -1.94}, "formation_energy_eV": {"r²SCAN": 3.73, "HSE06": 3.36, "DD-PBE0": 2.9, "HISS": 3.33}, "of_which_the_images'_correction_in_r²SCAN_eV": 0.11, "to_add_for_a_free_energy_eV": {"for its O, against 0.2 bar of O₂": {"100 °C": -0.39}, "for its H, against 0.05 bar of H₂": {"100 °C": 0.3}, "note": "Those two gases can't be in equilibrium together. In H₂, water sets a far lower potential for O, which wasn't calculated."}}], "level_(+1/−1)_from_the_conduction_edge_eV": {"r²SCAN": 0.44, "HSE06": 0.18, "DD-PBE0": -0.39, "HISS": -0.25}, "stable_charge_at_the_conduction_edge,_before_any_hop": {"r²SCAN": "+1", "HSE06": "+1", "DD-PBE0": "−1", "HISS": "−1"}, "those_methods_agree_on_it": false, "formation_energy_of_this_site's_vacancy_with_no_H,_before_any_settling_elsewhere,_by_charge_eV": {"+2": {"r²SCAN": 3.17, "HSE06": 3.35, "DD-PBE0": 4.47, "HISS": 4.38, "HSE06, relaxed": 3.42}, "0": {"r²SCAN": 3.5, "HSE06": 3.47, "DD-PBE0": 3.68, "HISS": 4.14, "HSE06, relaxed": 3.48}}, "energy_of_filling_it_from_H₂,_for_each_H,_with_electrons_at_the_conduction_edge_eV": {"from charge 0 to +1": {"r²SCAN": -0.64, "HSE06": -0.47, "DD-PBE0": -0.01, "HISS": -0.32}, "from charge +2 to +1": {"r²SCAN": -0.31, "HSE06": -0.34, "DD-PBE0": -0.79, "HISS": -0.56}}, "notes": ["At charge +1, relaxing in HSE06 led to another structure, with a move of 0.6 Å, so that has no value.", "At charge +1, the film doesn't go back once the defect is undone, but in r²SCAN stays 0.06 eV over where it began.", "At charge −1, relaxing in HSE06 led to another structure, with a move of 0.5 Å, so that has no value."], "note_on_the_runs": "A run of rough relaxations has up to four, with the time of all and the steps of the longest.", "run_times": ["rough r²SCAN relaxations of a search, in our DFT code, 20 runs (168 atoms): 80 to 756 s each on 8 vCPUs (AMD EPYC).", "relaxations with a learned potential, and not DFT, 2 runs (168 atoms): 7 to 8 s each on one shared H100.", "rough r²SCAN relaxations of a search, in our DFT code, 44 runs (168 atoms): 151 to 3,074 s each on 4 vCPUs (AMD EPYC, AMD EPYC 9755, Intel Xeon).", "r²SCAN relaxation and single point, in our DFT code, 6 runs (168 atoms): 263 to 778 s each on 8 vCPUs (AMD EPYC, AMD EPYC 9755, Intel Xeon).", "single points in HSE06, DD-PBE0, HISS, with the search for lower states, in our DFT code, 3 runs (168 atoms): 55 to 159 s each on one H100.", "HSE06 relaxation and single point, in our DFT code, 3 runs (168 atoms): 26 to 86 s each on one H100.", "single points in HSE06, DD-PBE0, HISS, with the search for lower states, in our DFT code, 2 runs (168 atoms): 42 to 60 s each on one H200.", "HSE06 relaxation and single point, in our DFT code, 2 runs (168 atoms): 24 to 27 s each on one H200.", "r²SCAN force constants by finite differences, in our DFT code, 3 runs (168 atoms): 276 to 393 s each on 8 vCPUs (AMD EPYC, AMD EPYC 9755, Intel Xeon).", "the molecule O₂ in each method, in our DFT code (2 atoms): 46 s on one H200.", "the molecule H₂ in each method, in our DFT code (2 atoms): 47 s on one H200.", "single points in r²SCAN, HSE06, DD-PBE0, HISS, with the search for lower states, in our DFT code (168 atoms): 137 s on one H200.", "single points in HSE06, with the search for lower states, in our DFT code (168 atoms): 43 s on one H200."]}